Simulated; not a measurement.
{"property": "binding energies and charge levels of a defect pair", "host": "wurtzite GaN", "formula": "GaN", "space_group": "P6_3mc", "defect": "C on a site of Ga next to Fe on a site of Ga", "symbol": "C_Ga–Fe_Ga", "method": "The defects' values and the gaps are calculated by DFT, and not measured. The main ones are the hybrid HSE06's, with r²SCAN's beside them where those were obtained. The program is the DFT code, a plane-wave PAW code, at 420 eV, with one mean-value k-point in each supercell. In every functional the cell is held at r²SCAN's lattice, and the host's sites and the distances between them are r²SCAN's. At each charge r²SCAN relaxed many starts in the small cell (sites, bonds made or broken, spins and random moves), and the best of those in the main cell. HSE06 then relaxed the best few at the charges that might be stable, with further starts where a carrier might settle on one atom. Charged cells have Kumagai and Oba's correction (Phys. Rev. B 89, 195205), by our own code, with the static permittivity. Band edges are the perfect crystal's in the same functional, a hybrid's from a coarse mesh plus r²SCAN's change to a fine one, and they aren't shifted to the measured gap. As a check of the size, r²SCAN's lowest structures were relaxed again in the large cell. There is no spin–orbit coupling, dispersion term or vibrational energy. Each run's spin is collinear and fixed. Open shells with no net spin were tried only on dangling bonds in a covalent crystal, or where some moments had turned over by themselves. Holes on separate anions were mostly tried only with parallel spins, so their net spin is undecided.", "known_error": "Against 60 measured levels of pairs, most of them in Si and none a deep one in an oxide, this method's HSE06 missed by 0.09 eV on average and by at most 0.42, so close levels or spins may be in the wrong order, and 14 of the 60 came out metastable or at or beyond a band's edge. Against 18 measured binding energies HSE06 missed by 0.21 eV on average and by at most 0.74, nearly always binding too strongly. Other functionals' values weren't checked against measurements. Levels in wide-gap oxides and nitrides are probably less sure, since they move with the share of exact exchange. The large cell moved about 95% of r²SCAN's levels and bindings by 0.09 eV or less, though it tends to move a layered host's further. Searching 61 defects again, with three times the random moves, found a lower state in HSE06 for 5 of them, by 0.2 to 0.5 eV, and at 7 of 183 stable charges.", "definitions": "The two parts are nearest neighbours of their kinds of site, and an interstitial lies beside its partner or on an atom beside it. A binding energy is the separate parts' energy less the pair's, so it's positive where they attract. At a fixed charge the parts share it in the cheapest way that their counted states allow, which may leave a hole (h⁺) or an electron (e⁻) to the crystal. At a given Fermi level each has its own stable charge, and electrons come and go at that level. A neutral defect is the lowest of its neutral state and its charged ones with their carriers given to the crystal, at the band's edge or self-trapped. Each charge has the lowest sites, shape and spin that were found for it, so a level may join states on unlike sites. Levels are thermodynamic. Stable charges, structures and unlabelled values are HSE06's. A level at or just beyond an edge is of a localised state, and may lie inside the real gap, above all where HSE06's is too narrow. Another functional's values are for the same charges, from its own valence band, and may lie outside its own gap. They're left out where no such state was obtained in it, or its lowest isn't counted. A state isn't counted if a carrier has over 30% of its weight spread on the far half of the atoms, so shallow, hydrogen-like levels are missing, and such a donor or acceptor shows as charged across the gap. Nor is one in which the host breaks down at an extreme charge, by joining its anions with more holes than the parts bring or by further atoms leaving their sites, though most that have a milder charge's shape do count, as do most pairs with v_O at +2. Such states weren't searched in full. A state's energy is its cell's less the perfect cell's, with its electrons exchanged at the valence band's top and no reservoir for its atoms. Its nearest atoms are in Å from its middle. An atom's moment is the spin in its share of the cell, which can be a neighbour's dangling bond's. A small v is a vacancy.", "notes_with_values_in_HSE06_unless_they_name_another_method": [], "band_gap_eV": {"HSE06": 3.2, "r2SCAN": 2.35}, "binding_energies": {"at_fixed_charge": [{"reaction": "C_Ga(+2) + Fe_Ga(0) → C_Ga–Fe_Ga(+2)", "binding_eV": {"HSE06": 0.24, "r2SCAN": 0.51, "r2SCAN_in_the_large_cell": 0.49}}, {"reaction": "C_Ga(+1) + Fe_Ga(0) → C_Ga–Fe_Ga(+1)", "binding_eV": {"HSE06": 0.09, "r2SCAN": 0.11, "r2SCAN_in_the_large_cell": 0.11}}, {"reaction": "C_Ga(+1) + Fe_Ga(-1) → C_Ga–Fe_Ga(0)", "binding_eV": {"HSE06": 0.81, "r2SCAN": 0.9, "r2SCAN_in_the_large_cell": 0.87}}], "by_fermi_level_in_HSE06": [{"fermi_level": "the valence band's top", "reaction": "C_Ga(+2) + Fe_Ga(0) → C_Ga–Fe_Ga(+2)", "binding_eV": {"HSE06": 0.24}}, {"fermi_level": "mid-gap", "reaction": "C_Ga(+1) + Fe_Ga(0) → C_Ga–Fe_Ga(+1)", "binding_eV": {"HSE06": 0.09}}, {"fermi_level": "the conduction band's bottom", "reaction": "C_Ga(+1) + Fe_Ga(-1) → C_Ga–Fe_Ga(0)", "binding_eV": {"HSE06": 0.81}}], "between_neutral_defects_in_HSE06": {"binding_eV": {"HSE06": 1.26}, "with_their_carriers_in_the_crystal": ["C_Ga(+1)"]}}, "stable_charges_in_HSE06": [2, 1, 0], "charge_transition_levels": [{"transition": "(+2/+1)", "above_valence_band_eV": {"HSE06": 0.31, "r2SCAN": 0.13, "r2SCAN_in_the_large_cell": 0.12}, "below_conduction_band_in_HSE06_eV": 2.89}, {"transition": "(+1/0)", "above_valence_band_eV": {"HSE06": 2.03, "r2SCAN": 1.71, "r2SCAN_in_the_large_cell": 1.75}, "below_conduction_band_in_HSE06_eV": 1.17}], "parts_alone": {"C_Ga": {"stable_charges_in_HSE06": [2, 1], "charge_transition_levels": [{"transition": "(+2/+1)", "above_valence_band_eV": {"HSE06": 0.16, "r2SCAN": -0.27, "r2SCAN_in_the_large_cell": -0.27}, "below_conduction_band_in_HSE06_eV": 3.04}]}, "Fe_Ga": {"stable_charges_in_HSE06": [0, -1], "charge_transition_levels": [{"transition": "(0/-1)", "above_valence_band_eV": {"HSE06": 2.75, "r2SCAN": 2.51, "r2SCAN_in_the_large_cell": 2.51}, "below_conduction_band_in_HSE06_eV": 0.45}]}}, "states": [{"method": "HSE06", "charge": 4, "stable_for_fermi_levels_eV": null, "net_spin_μB": 2, "structure": "One C lies 0.59 Å from a 4-fold site of Ga, with 3 N at 1.39 to 1.41 Å. One Fe lies on a 4-fold site of Ga, with 4 N at 1.64 to 1.82 Å. Those two atoms are 3.74 Å apart. Its largest moments, in μB, are 1.96 on Fe.", "energy_eV": {"HSE06": 2841.776}, "of_which_Kumagai_Oba_correction_eV": 2.194}, {"method": "HSE06", "charge": 3, "stable_for_fermi_levels_eV": null, "net_spin_μB": 3, "structure": "One C lies 0.59 Å from a 4-fold site of Ga, with 3 N at 1.40 to 1.41 Å. One Fe lies on a 4-fold site of Ga, with 4 N at 1.71 to 1.94 Å. Those two atoms are 3.73 Å apart. Its largest moments, in μB, are 3.17 on Fe, -0.39 on N and 0.18 on N. With opposed moments it may be a broken-symmetry stand-in, in which case the true spin state and the gaps to other spins may differ.", "energy_eV": {"HSE06": 2841.055}, "of_which_Kumagai_Oba_correction_eV": 1.185}, {"method": "HSE06", "charge": 2, "stable_for_fermi_levels_eV": [0.0, 0.31], "net_spin_μB": 4, "structure": "One C lies 0.59 Å from a 4-fold site of Ga, with 3 N at 1.39 to 1.41 Å. One Fe lies on a 4-fold site of Ga, with 4 N at 1.85 to 1.97 Å. Those two atoms are 3.72 Å apart. Its largest moments, in μB, are 3.96 on Fe, -0.52 on N, 0.17 on N and 0.16 on N. With opposed moments it may be a broken-symmetry stand-in, in which case the true spin state and the gaps to other spins may differ.", "energy_eV": {"HSE06": 2840.469}, "of_which_Kumagai_Oba_correction_eV": 0.492, "nearest_atoms": ["C 1.85 0.15 0.10", "Fe -1.85 -0.15 -0.10", "N 1.56 -0.02 1.45", "N 1.48 1.35 -0.55", "N 2.70 -0.77 -0.55", "N -0.47 -1.17 -0.80", "N -3.42 -1.06 -0.73", "N -1.81 1.70 -0.72", "N -1.82 -0.12 1.87"], "next_state_found": {"method": "HSE06", "higher_by_eV": {"HSE06": 0.08}, "net_spin_μB": 4, "structure": "One C lies 0.60 Å from a 4-fold site of Ga, with 3 N at 1.40 to 1.41 Å. One Fe lies on a 4-fold site of Ga, with 4 N at 1.94 to 2.14 Å. Those two atoms are 3.17 Å apart. Its largest moments, in μB, are 4.14 on Fe, -0.85 on N, 0.19 on N, 0.18 on N and 0.17 on N. With opposed moments it may be a broken-symmetry stand-in, in which case the true spin state and the gaps to other spins may differ."}}, {"method": "HSE06", "charge": 1, "stable_for_fermi_levels_eV": [0.31, 2.03], "net_spin_μB": 5, "structure": "One C lies on a 4-fold site of Ga, with 4 N at 1.55 to 1.57 Å. One Fe lies on a 4-fold site of Ga, with 4 N at 1.95 to 2.06 Å. Those two atoms are 3.11 Å apart. Its largest moments, in μB, are 4.13 on Fe, 0.18 on N, 0.18 on N, 0.16 on N and 0.14 on N.", "energy_eV": {"HSE06": 2840.776}, "of_which_Kumagai_Oba_correction_eV": 0.102, "nearest_atoms": ["C 0.00 -0.91 -1.26", "Fe 0.00 0.91 1.26", "N 0.00 -0.91 0.29", "N -1.27 -1.64 -1.78", "N 1.28 -1.63 -1.78", "N 0.00 0.58 -1.77", "N -1.60 1.87 0.70", "N 1.60 1.87 0.70", "N 0.00 0.94 3.24"], "next_state_found": {"method": "HSE06", "higher_by_eV": {"HSE06": 0.03}, "net_spin_μB": 5, "structure": "One Fe lies on a 4-fold site of Ga, with 4 N at 1.93 to 2.07 Å. One C lies on a 4-fold site of Ga, with 4 N at 1.54 to 1.58 Å. Those two atoms are 3.12 Å apart. Its largest moments, in μB, are 4.13 on Fe, 0.19 on N, 0.17 on N, 0.17 on N and 0.14 on N."}}, {"method": "HSE06", "charge": 0, "stable_for_fermi_levels_eV": [2.03, 3.2], "net_spin_μB": 4, "structure": "One Fe lies on a 4-fold site of Ga, with 4 N at 1.99 to 2.33 Å. One C lies 0.60 Å from a 4-fold site of Ga, with 3 N at 1.36 to 1.43 Å. Those two atoms are 3.30 Å apart. Its largest moments, in μB, are 3.64 on Fe.", "energy_eV": {"HSE06": 2842.804}, "of_which_Kumagai_Oba_correction_eV": 0, "nearest_atoms": ["Fe 0.00 -1.20 1.13", "C 0.00 1.20 -1.13", "N 0.00 0.94 0.20", "N 1.24 1.50 -1.78", "N -1.24 1.50 -1.78", "N -1.68 -2.16 0.65", "N 1.68 -2.16 0.64", "N 0.00 -1.20 3.25", "N 0.00 -1.34 -1.94"], "next_state_found": {"method": "HSE06", "higher_by_eV": {"HSE06": 0.03}, "net_spin_μB": 4, "structure": "One Fe lies on a 4-fold site of Ga, with 4 N at 2.02 to 2.14 Å. One C lies on a 4-fold site of Ga, with 4 N at 1.50 to 1.60 Å. Those two atoms are 3.15 Å apart. Its largest moments, in μB, are 3.63 on Fe."}}, {"method": "HSE06", "charge": -1, "stable_for_fermi_levels_eV": null, "net_spin_μB": 3, "structure": "One C lies 0.58 Å from a 4-fold site of Ga, with 3 N at 1.42 to 1.48 Å. One Fe lies on a 4-fold site of Ga, with 4 N at 2.03 to 2.13 Å. Those two atoms are 3.15 Å apart. Its largest moments, in μB, are 3.60 on Fe and -0.55 on C. With opposed moments it may be a broken-symmetry stand-in, in which case the true spin state and the gaps to other spins may differ.", "energy_eV": {"HSE06": 2846.382}, "of_which_Kumagai_Oba_correction_eV": 0.236}], "search": {"charges_tried": [-1, 0, 1, 2, 3, 4, 5], "r2SCAN_relaxations_in_the_small_cell": 412, "r2SCAN_relaxations_in_the_main_cell": 53, "HSE06_relaxations": 21}, "host_crystal": {"lattice": "relaxed in r²SCAN", "primitive_cell_Å": ["3.1830 0.0000 0.0000", "-1.5915 2.7566 0.0000", "0.0000 0.0000 5.1833"], "atoms_Å": ["Ga 0.0000 1.8377 0.0001", "Ga 1.5915 0.9189 2.5917", "N 0.0000 1.8377 1.9530", "N 1.5915 0.9189 4.5447"], "static_permittivity_in_r2SCAN_xx_yy_zz": [9.6, 9.6, 10.6], "supercells": {"small": {"atoms": 72, "nearest_image_Å": 9.9}, "main": {"atoms": 156, "nearest_image_Å": 12.6, "matrix": [[3, -1, 1], [-2, -3, 2], [1, -2, -2]], "k_point": [0.23, 0.27, 0.25]}, "large": {"atoms": 312, "nearest_image_Å": 16.4}}}, "run_times": ["search of many r²SCAN relaxations, four at a time, in the small cell, 10 runs (72 atoms): 1,032 to 2,831 s each on 16 vCPUs (AMD EPYC, Intel Xeon).", "r²SCAN relaxation, in the main cell, 58 runs: 49 to 444 s each on 8 vCPUs (AMD EPYC, Intel Xeon).", "HSE06 band edges, in the primitive cell (4 atoms): 11 s on 32 vCPUs (AMD EPYC).", "r²SCAN band edges, in the primitive cell, 2 runs (4 atoms): 6 to 9 s each on 32 vCPUs (AMD EPYC).", "HSE06 relaxation, in the main cell, 22 runs: 6 to 28 s each on one H100.", "r²SCAN relaxation, in the large cell: 58 s on 32 vCPUs (AMD EPYC).", "r²SCAN relaxation, in the large cell, 3 runs: 9 to 10 s each on one H100."]}